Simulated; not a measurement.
{"material": "Ti2O", "space_group": "P-3m1 (164)", "method": "Plane-wave PAW DFT in our DFT code, on a perfect, fully ordered crystal, which may really be disordered, or stable only at another pressure or temperature. The main method, r²SCAN, relaxed it at 0 K within its space group, and searched its primitive cell for a lower electronic or magnetic state. Its Fermi surface is in r²SCAN, PBEsol, LAK (the meta-GGA of Lebeda, Aschebrock and Kümmel) and HSE06, all from that structure and any moments, with no further search. Spin–orbit coupling is left out unless it's named. The interpolated bands were cut into sheets at a row of energies, for a thermal mean at 295 K, and Chambers's formula was summed over the electrons' semiclassical orbits on them, without magnetic breakdown. Except in any section on phonons, the scattering isn't calculated. Every state is assumed to have either the same mean free path λ or the same relaxation time, whose size then cancels from the weak-field Hall coefficient.", "definitions": "The Hall tensor R is that of E = (R B) × J, and is negative for electrons. Its mean is a third of its trace. The Hall density is 1/|eR|, from that mean, and counts the carriers only for a single round pocket. ρλ is the resistivity times an equal path, and its mean is that of the mean conductivity. The Hall mobility is the size of the mean R over the mean resistivity, so in an anisotropic metal it mixes directions. It's left out where the anisotropy is extreme, or puts it above the mobility for every choice of axes. The ballistic conductance is per area of the named plane. x lies along a, y in the plane of a and b, and z at right angles to both.", "tests": "Our tests, as shares of a Hall tensor's largest component (or of 0.5e-10 m³/C, if that is more), for assumed scattering: in the main method, finer meshes and sheets moved about 4,000 metals' tensors at 0 K by a median 0.3%, about one in 100 by over 10%, and the worst by 56%. Our own sum over the triangles stands in for the orbits where the usual sheets failed, where ρλ differs over tenfold between directions, or where the tensors at 0 and 295 K lie very far apart. In PBEsol, VASP with BoltzTraP2 repeated 131 cells of up to 8 atoms within a median 2.5% for equal paths and 5% for equal times, though a tenth were over about 20% off, and the worst 73%. The finer settings moved the mean transverse magnetoresistance at 100 T nm by a median 0.3% of itself and up to 20%, where it's over 0.001%. HSE06's k-mesh is twice as coarse as the others', and neither it nor the phonons' meshes were tested.", "lab_check": "Our Hall coefficients missed their lab check, which was fixed beforehand for equal paths. In 15 nonmagnetic compounds at room temperature, two of them silicides and none an aluminide, the main method's differed from the measured ones by a median 59%, with one sign wrong, and 5 of 14 elements' signs were wrong too. For equal times the compounds' differed by 57%, with no sign wrong. With the phonons' own scattering they differed by 39%, with no sign wrong, in the 14 that gave a value. Most of the measurements are of films or were read off figures, and three doubtful ones were left out. Other studies of three of our worst misses, which we looked for only afterwards, differ from those used by up to tenfold and lie nearer to ours, so these figures may overstate our errors up to twofold.", "series": ["The O–Ti system: Hall coefficients"], "doubts": ["Some of these results are doubtful; see the notes after them."], "with_the_phonons'_scattering": {"method": "The linearised Boltzmann equation was solved at 295 K, at each functional's own 0 K lattice and without spin–orbit coupling, with harmonic phonons and their couplings from density-functional perturbation theory. It leaves out thermal expansion, anharmonicity, defects and all other scattering. The mean free path is ρλ over the resistivity, averaged over three axes.", "by_method": {"r²SCAN": {"Hall_coefficient_1e-10_m3_C": {"field along a": -3.31, "field along c": -0.36, "mean": -2.33}, "resistivity_uohm_cm": {"along a": 27.2, "along c": 12.2, "mean": 19.3}, "mean_free_path_nm": 8.15, "Hall_mobility_cm2_V_s": 12.0, "cell_lengths_A": [2.952, 2.952, 4.811]}, "PBEsol": {"Hall_coefficient_1e-10_m3_C": {"field along a": -5.43, "field along c": -3.14, "mean": -4.67}, "resistivity_uohm_cm": {"along a": 32.7, "along c": 13.8, "mean": 22.5}, "mean_free_path_nm": 6.93, "Hall_mobility_cm2_V_s": 21.0, "cell_lengths_A": [2.953, 2.953, 4.724]}, "RPBE": {"Hall_coefficient_1e-10_m3_C": {"field along a": -3.76, "field along c": -0.881, "mean": -2.8}, "resistivity_uohm_cm": {"along a": 33.1, "along c": 14.1, "mean": 22.8}, "mean_free_path_nm": 7.07, "Hall_mobility_cm2_V_s": 12.0, "cell_lengths_A": [2.998, 2.998, 4.858]}}, "the_resistivity's_lab_check": "This method missed its lab check. At room temperature the main method differed from the measured phonon-limited resistivities of 10 compounds by a factor of 1.6 on average (7 too low). Studies of one compound can differ by 70%. It differed from 16 less certain values, most of which include defects' resistance, by a factor of 1.9 on average (15 too low)."}, "Hall_coefficient_at_295_K_for_assumed_scattering_1e-10_m3_C": {"r²SCAN": {"equal_mean_free_paths": {"field along a": -3.88, "field along c": 0.183, "mean": -2.52}, "equal_relaxation_times": {"field along a": -4.26, "field along c": -2.14, "mean": -3.55}}, "PBEsol": {"equal_mean_free_paths": {"field along a": -4.06, "field along c": -0.009, "mean": -2.71}, "equal_relaxation_times": {"field along a": -4.75, "field along c": -2.79, "mean": -4.1}}, "LAK": {"equal_mean_free_paths": {"field along a": -3.86, "field along c": 0.266, "mean": -2.48}, "equal_relaxation_times": {"field along a": -4.05, "field along c": -1.74, "mean": -3.28}}, "HSE06": {"equal_mean_free_paths": {"field along a": -3.85, "field along c": 0.33, "mean": -2.46}, "equal_relaxation_times": {"field along a": -3.88, "field along c": -1.37, "mean": -3.04}}}, "its_mean_for_equal_paths": {"sign": "All 4 methods with a value have it negative, though they share that assumption.", "range_across_methods_1e-10_m3_C": 0.25, "as_percent_of_their_mean_size": 9.8}, "from_that_mean": {"r²SCAN": {"sign": "as of electrons", "Hall_density_1e22_per_cm3": 2.47, "Hall_density_per_atom": 0.299, "Hall_mobility_for_each_nm_of_path_cm2_V_s": 1.57}, "PBEsol": {"sign": "as of electrons", "Hall_density_1e22_per_cm3": 2.3, "Hall_density_per_atom": 0.278, "Hall_mobility_for_each_nm_of_path_cm2_V_s": 1.68}, "LAK": {"sign": "as of electrons", "Hall_density_1e22_per_cm3": 2.51, "Hall_density_per_atom": 0.304, "Hall_mobility_for_each_nm_of_path_cm2_V_s": 1.54}, "HSE06": {"sign": "as of electrons", "Hall_density_1e22_per_cm3": 2.54, "Hall_density_per_atom": 0.308, "Hall_mobility_for_each_nm_of_path_cm2_V_s": 1.54}}, "by_band_in_r²SCAN_for_equal_paths": {"about": "The bands near the Fermi level, upwards in energy, but for those with next to no part. Two that a screw axis sticks together on a face of the zone count as one.", "bands": [{"percent_of_the_conductivity": 36.7, "part_of_the_mean_Hall_coefficient_1e-10_m3_C": 2.22}, {"percent_of_the_conductivity": 63.3, "part_of_the_mean_Hall_coefficient_1e-10_m3_C": -4.75}]}, "magnetoresistance": {"about": "The rise of the resistivity in a field, in % and to no finer than 0.001, for equal paths. It depends only on the field times the path. A mean is over fields and currents along x, y and z. These values have no lab check.", "transverse_mean": {"r²SCAN": {"100 T nm": 0.66, "1000 T nm": 21.0}, "PBEsol": {"100 T nm": 0.74, "1000 T nm": 23.0}, "LAK": {"100 T nm": 0.61, "1000 T nm": 20.0}, "HSE06": {"100 T nm": 0.61, "1000 T nm": 20.0}}, "longitudinal_mean": {"r²SCAN": {"100 T nm": 0.38, "1000 T nm": 10.0}, "PBEsol": {"100 T nm": 0.46, "1000 T nm": 12.0}, "LAK": {"100 T nm": 0.33, "1000 T nm": 9.9}, "HSE06": {"100 T nm": 0.32, "1000 T nm": 9.7}}, "in_r²SCAN_at_100_T_nm": {"field along x": {"current along x": 0.41, "current along y": 0.64, "current along z": 0.98}, "field along y": {"current along x": 0.64, "current along y": 0.4, "current along z": 0.98}, "field along z": {"current along x": 0.35, "current along y": 0.35, "current along z": 0.32}}}, "Fermi_surface": {"r²SCAN": {"rho_lambda_1e-16_ohm_m2": {"along a": 20.8, "along c": 11.1, "mean": 16.1}, "mean_speed_1e5_m_s": 4.76, "ballistic_conductance_1e15_S_m2": {"(0001)": 0.589, "(10-10)": 0.401, "(11-20)": 0.39, "(10-11)": 0.435}}, "PBEsol": {"rho_lambda_1e-16_ohm_m2": {"along a": 21.4, "along c": 10.8, "mean": 16.1}, "mean_speed_1e5_m_s": 4.42, "ballistic_conductance_1e15_S_m2": {"(0001)": 0.598, "(10-10)": 0.396, "(11-20)": 0.385, "(10-11)": 0.433}}, "LAK": {"rho_lambda_1e-16_ohm_m2": {"along a": 20.6, "along c": 11.3, "mean": 16.2}, "mean_speed_1e5_m_s": 4.91, "ballistic_conductance_1e15_S_m2": {"(0001)": 0.58, "(10-10)": 0.402, "(11-20)": 0.392, "(10-11)": 0.435}}, "HSE06": {"rho_lambda_1e-16_ohm_m2": {"along a": 20.4, "along c": 11.0, "mean": 15.9}, "mean_speed_1e5_m_s": 6.08, "ballistic_conductance_1e15_S_m2": {"(0001)": 0.591, "(10-10)": 0.407, "(11-20)": 0.395, "(10-11)": 0.441}}}, "at_0_K": {"Hall_coefficient_1e-10_m3_C": {"r²SCAN": {"equal_mean_free_paths": {"field along a": -3.89, "field along c": 0.188, "mean": -2.53}, "equal_relaxation_times": {"field along a": -4.27, "field along c": -2.12, "mean": -3.55}}}, "largest_change_of_a_component_with_finer_meshes_and_sheets_in_r²SCAN": {"equal_mean_free_paths": {"1e-10_m3_C": 0.005, "percent_of_the_largest_component": 0.1}, "equal_relaxation_times": {"1e-10_m3_C": 0.006, "percent_of_the_largest_component": 0.1}}}, "second_code": {"method": "VASP 6.6.1's PBEsol bands on the same structure, interpolated by BoltzTraP2 and summed at 295 K by our own code. That interpolation converges slowly where bands cross, so its values on a coarser mesh are given too.", "no_result": "It ran out of memory."}, "copper_calculated_likewise": {"Hall_coefficient_at_295_K_1e-10_m3_C": {"with_the_phonons'_scattering": {"r²SCAN": -0.399, "PBEsol": -0.389, "RPBE": -0.477}, "equal_mean_free_paths": {"r²SCAN": -0.357, "PBEsol": -0.358, "LAK": -0.35, "HSE06": -0.375}, "equal_relaxation_times": {"r²SCAN": -0.452, "PBEsol": -0.453, "LAK": -0.444, "HSE06": -0.472}}, "transverse_magnetoresistance_at_100_T_nm_percent": {"r²SCAN": 0.027, "PBEsol": 0.027, "LAK": 0.027, "HSE06": 0.028}}, "structure_in_r²SCAN": {"conventional_cell": {"lengths_A": [2.9518, 2.9518, 4.8111], "angles_deg": [90.0, 90.0, 120.0]}, "primitive_vectors_A": [[2.9518, 0.0, 0.0], [-1.4759, 2.5563, 0.0], [0.0, 0.0, 4.8111]], "fractional_sites": [["Ti", 0.3333, 0.6667, 0.2686], ["Ti", 0.6667, 0.3333, 0.7314], ["O", 0.0, 0.0, 0.0]]}, "notes_on_the_results": {"doubts": ["In HSE06 the program warned of a possible lower state, with a gap or unpaired spins, though true metals can get that warning too. None was searched for.", "For a field along at least one axis, the Hall coefficient's sign depends on the scattering."]}, "run_times": ["r²SCAN relaxation of the crystal, with a search for lower electronic states, in our DFT code (3 atoms): 53 s on 32 vCPUs (AMD EPYC 9755).", "r²SCAN Fermi sheets at 295 K, with their orbits in a magnetic field, in our DFT code (3 atoms): 95 s on 16 vCPUs (AMD EPYC).", "r²SCAN Fermi sheets at 0 K, with their orbits in a magnetic field, in our DFT code, 2 runs (3 atoms): 15 to 30 s each on 16 vCPUs (AMD EPYC, Intel Xeon).", "PBEsol Fermi sheets at 295 K, with their orbits in a magnetic field, in our DFT code (3 atoms): 78 s on 16 vCPUs (Intel Xeon).", "LAK Fermi sheets at 295 K, with their orbits in a magnetic field, in our DFT code (3 atoms): 67 s on 16 vCPUs (AMD EPYC).", "HSE06 Fermi sheets at 295 K, with their orbits in a magnetic field, in our DFT code (3 atoms): 63 s on 16 vCPUs (AMD EPYC 9R45).", "r²SCAN phonons and their Hall coefficient, in our DFT code (3 atoms): 775 s on 32 vCPUs (AMD EPYC 9755).", "PBEsol relaxation of the crystal, with a search for lower electronic states, in our DFT code (3 atoms): 30 s on 32 vCPUs (AMD EPYC).", "PBEsol phonons and their Hall coefficient, in our DFT code (3 atoms): 330 s on 32 vCPUs (Intel Xeon).", "RPBE relaxation of the crystal, with a search for lower electronic states, in our DFT code (3 atoms): 116 s on 32 vCPUs (Intel Xeon).", "RPBE phonons and their Hall coefficient, in our DFT code (3 atoms): 682 s on 32 vCPUs (Intel Xeon)."]}